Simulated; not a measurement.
{"formula": "FrCuAmS3", "space_group": "Cmcm", "property": "Bader charges", "method": {"name": "r²SCAN+rVV10, with Bader's analysis of the density", "program": "our DFT code", "known_error": "In our tests on over 100 crystals, our DFT code's and VASP's mean charges of an element differed by 0.01 e in the median, and by about 0.3 e at most, in perchlorates, where our DFT code's match a calculation with all the electrons."}, "notes": ["A Bader charge is not an oxidation state: in a salt it's usually smaller, and in an alloy it also counts how the atoms share the space.", "Our own script averages the atoms' charges, and gives any maximum of the density on a bond between two like atoms of a non-metal or metalloid to those atoms.", "Electrons between the atoms, as in an electride, count as an atom's unless the density has a maximum there.", "The values leave out spin–orbit coupling.", "The remaining notes are on the crystal's structure and ground state.", "Nearly all the compounds of Am and Fr from which the hull is built are copies of like elements' compounds, so a missing competing phase is likelier than usual.", "A partly filled 5f shell has several states in r²SCAN, and a calculation can end in one that is up to 0.1 eV per atom above the lowest, with another gap and another ranking of the magnetic orders. In our tests against measurement, r²SCAN bound trivalent americium too weakly, by about 0.8 eV for each Am atom, and tetravalent by 0.4. So it can make americium divalent where it really isn't.", "The ground state's moments on americium are the spins alone, without the orbital moments that spin–orbit coupling brings. In trivalent americium, the usual kind, the orbital moment cancels the spin, so americium may really have no moment.", "r²SCAN puts the filled 5f levels of americium too high and the empty ones too low, which can close a gap.", "r²SCAN+rVV10 can give a metal moments that are too large, or that the real one lacks, and can choose the wrong order."], "caution": "The crystal's structure or ground state is in some doubt; see the notes after the results.", "values": {"mean_charges_e": {"Fr": 0.83, "Cu": 0.52, "Am": 1.75, "S": -1.03}, "mean_basin_volumes_Å3": {"Fr": 40.0, "Cu": 13.3, "Am": 18.7, "S": 29.3}}, "structure": {"cell": {"a": 3.993, "b": 15.435, "c": 10.372}, "sites": [["Fr", "4c", 0, 0.2624, 0.25], ["Cu", "4c", 0, 0.539, 0.25], ["Am", "4a", 0, 0, 0], ["S", "4c", 0, 0.9533, 0.25], ["S", "8f", 0, 0.3872, 0.5609]], "relaxed_in": "r²SCAN+rVV10", "starting_structure": "a guess, made by putting other elements into another crystal's structure, with its cell estimated from like compounds, by learned potentials and a fit to DFT's volumes"}, "ground_state": {"method": "r²SCAN+rVV10", "program": "our DFT code", "energy_above_hull_meV_per_atom": 0, "magnetic_order": "antiferromagnetic", "kind_of_order_is_decided_in_this_method": false}, "notes_on_the_results": {"notes": ["The remaining notes are on the crystal's structure and ground state.", "The magnetic order is undecided, since the lowest states are too close to rank with confidence."]}, "run_times": {"this_property": ["Our DFT code, r²SCAN+rVV10 single point with Bader charges (24 atoms, 160 k-points, spin-polarised): 3.1 min on 16 vCPUs (Intel Xeon)."]}}